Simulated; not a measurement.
{"formula": "ZnBe3Te4", "space_group": "P-43m", "property": "point defect", "of": {"defect": "Zn on Be's site"}, "method": {"name": "r²SCAN supercell at one k-point, searched from several starting structures in PBEsol, corrected for its size, and set against HSE06's band edges", "program": "VASP 6.6.1, with our DFT code for the band edges and the permittivity, and pydefect 0.10.1 for the correction", "known_error": "This sort of defect wasn't checked systematically, but donors' levels deeper than 0.1 eV were 0.4 eV from measured ones on average, and anion vacancies' 0.6 eV; formation energies were 0.5 eV off for Schottky and Frenkel pairs, nearly all in halides, and a like calculation of neutral oxygen vacancies was 0.8 eV off."}, "notes": ["Charges from +2 to −2 were calculated, in a supercell of 48 atoms whose images lie 10.0 Å apart. There, at one mean-value k-point, away from Γ, VASP relaxed twelve defect structures with PBEsol, and then, with r²SCAN, the best at each charge that the defect held. A relaxation stops, often at its first step in the second functional, once it is predicted to gain under 4 meV more in the first or 8 meV in the second, and that gain is counted. One that runs out of steps may have up to 50 meV left. The size correction (after Kumagai and Oba) uses a static permittivity of 8.8.", "An electron that might trap itself beside it wasn't sought. Only the nearest neighbours are listed, so longer bonds may be left out. HSE06 often makes so wide a gap too narrow, by a few tenths of an eV or, in the widest, by over 2 eV, so levels may lie further from one edge or both than is given, and one just inside the true gap may be missed. The edges' error also passes into the formation energies of charged states, and of those with a shallow or localised carrier.", "The remaining notes are on the crystal's structure and ground state.", "The gap in r²SCAN is typically 20 to 30% too narrow, by our tests.", "With spin–orbit coupling a gap in r²SCAN is usually too narrow, so it needn't be nearer the real one than the gap without."], "structure": {"cell": {"a": 5.777}, "sites": [["Zn", "1a", 0, 0, 0], ["Be", "3c", 0, 0.5, 0.5], ["Te", "4e", 0.2595, 0.2595, 0.2595]], "relaxed_in": "r²SCAN", "starting_structure": "a calculated one, made by putting other elements into a structure from the Materials Project or the Crystallography Open Database and relaxing it with the learned potential PET-OMat"}, "values": {"host_band_gap_eV": 2.71, "stable_charges": [0], "transition_levels": [], "formation_energy_with_fermi_level_at_valence_band_top_eV": {"0": 0.04}, "formation_energy_with_fermi_level_in_mid_gap_eV": 0.04, "growth_for_these_energies": {"favours_the_defect": "most", "chemical_potentials_from_elements_at_0_K_eV": {"Zn": -0.21, "Be": 0.0}, "in_equilibrium_with": ["the phases into which the crystal would decompose, in its place", "solid BeTe from the Materials Project", "solid ZnTe from the Materials Project"]}}, "ground_state": {"method": "r²SCAN", "program": "our DFT code", "energy_above_hull_meV_per_atom": 17, "magnetic_order": "none"}, "notes_on_the_results": {"notes": ["Aligned by the mean electrostatic potential, HSE06's valence-band top lies 0.28 eV below r²SCAN's, and its conduction-band bottom 0.18 eV above r²SCAN's, whose gap is 2.26 eV with the supercell's settings. These values leave out spin–orbit coupling, which narrows the ground state's gap by 0.28 eV. Unless it is said below, a deep level stays put while those edges move, so its depth changes by that edge's shift.", "The defect is neutral at every Fermi level, with no level in the gap.", "At a charge of 0, it has 4 Te at 2.62 Å, where Be had 4 Te at 2.47 Å.", "These energies put the crystal 17 meV per atom above its competing phases of other formulas, which is within the functional's error, so it is taken as level with them, which narrows the chemical potentials' range or fixes them."]}, "run_times": {"this_property": ["Our DFT code, r²SCAN single point (8 atoms, 54 k-points): 6 s on 4 vCPUs (AMD EPYC).", "Our DFT code, HSE06 single point (8 atoms, 54 k-points): 15 s on 16 vCPUs (AMD EPYC).", "Our DFT code, r²SCAN single point with band energies (8 atoms, 5×5×5 k-mesh, bands at 4 k-points): 8 s on 4 vCPUs (AMD EPYC).", "Our DFT code, r²SCAN DFPT Γ-point phonons, permittivity and Born charges with their ground state (8 atoms, 5×5×5 k-mesh, further k-points of its own for the field's response): 18 s on 16 vCPUs (AMD EPYC).", "pydefect, finite-size charge corrections, 10 runs: 1 to 2 s each on 4 vCPUs (AMD EPYC), summing to 18 s.", "Its runs, timed or not, include those on the perfect crystal, and any on an element, but not those behind its hull of competing phases."]}}